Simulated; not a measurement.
{"title": "Diffusion of H through ZrB₂, as an interstitial", "series": ["H in conducting borides, oxides and phosphides, between the sites", "Light impurities in ZrB₂, between the sites"], "method": "Plane-wave PAW DFT in VASP 6.6.1, in a neutral periodic cell of the ideal crystal, of fixed size, with no spin–orbit coupling. The supercells have no spin, though PBEsol tested the guest's main structures for a moment. The learned potentials PET-OMat-S 1.0 and PET-MAD-S 1.6 proposed structures and shaped the optimiser's steps, and give none of the values. r²SCAN relaxed them with quicker settings: a coarse 2×2×2 k-mesh, a smearing of 0.2 eV, a cutoff of 400 eV, and softer PAW datasets, some with fewer semicore shells. Those also gave the guest's force constants, by central differences with the host held still. Its final energies are single points at 500 eV, with the recommended or harder datasets, on a 5×5×4 mesh in the coarse mesh's density (Harris's energy), extrapolated from a smearing of 0.1 eV to none. For those each structure was given any symmetry that it had within 0.1 Å, and stretched to those datasets' lattice, which was relaxed at 800 eV. r²SCAN+rVV10, PBEsol and RPBE gave single points at those structures on the coarse mesh, stretched to each one's own lattice (for r²SCAN+rVV10 only to first order, by the pressure), and take r²SCAN's correction for the mesh and its force constants. Each relaxed its own gases and elements.", "search": "Between them the potentials found 17 forms and tried 119 paths. r²SCAN's runs on those that could matter numbered 13 for single points, 2 for relaxations and 2 for searches for saddles. Each new saddle that converged was followed down to its ends. Twenty random cases were searched again, harder and from another seed but with the same potentials. They gave no path that was over 0.02 eV (1%) lower. The guest may push out a host atom that stays near, but the crystal has no other defect. In a real film, grain boundaries are often much faster than the lattice.", "definitions": "A migration barrier is the highest saddle of the lowest path found on which the guest can travel without end in those directions, over its lowest form. Directions are on the conventional cell's three axes. The diffusivity is a lone interstitial's, from harmonic transition-state theory for each hop found, summed over the crystal's network of them. It counts only the guest's own vibrations, and leaves out the host's, tunnelling, recrossing, expansion, melting and changes of phase. The theory fails where a barrier is under a few kT, and an error of 0.1 eV is 0.75 decades at 400 °C. The activation energy and D₀ are those of the tangent to ln D against 1/kT. The permeability is the interstitials' steady flux times a film's thickness, with 1 bar of each named gas on one side and no guest on the other. It assumes a dilute solution, surfaces in equilibrium with the gases, and that no compound of the guest forms, so under a reactive gas it's only a coefficient, to be scaled down to the guest's real activity. A relaxation volume is the defect's swelling of the crystal at a fixed shape: the rise in the cell's pressure times its volume, over the bulk modulus for an even scaling of the perfect crystal. A free crystal's can differ much where the crystal is anisotropic or its atoms shift under pressure, and a small one even in sign. The strain energy is roughly what the even swelling would release, and hasn't been taken off.", "known_errors": "The main method was set against measurements of hydrogen in compounds: 1 of its activation energies was off by 22% (0.10 eV too high). That had too few cases for a verdict. Any other quantity here is unchecked. In tests, a still finer mesh moved barriers by up to 0.04 eV (3%) in eight cases, harder datasets at 600 eV by up to 0.01 eV (1%) in six, and a self-consistent density by as much in five. The fine mesh's own correction can be 0.2 eV (about 10%), so the path that the coarse one chose may not be quite the lowest. The cell's size wasn't tested. Relaxation volumes come from the coarse mesh, and were up to 12% off for five interstitials, and probably about 20% for copper's vacancy, though one doubtful test gave 50%. A hop that seemed to lie well under the highest had only one single point, which can miss its top.", "host": {"name": "ZrB₂", "structure": "AlB₂ type", "space_group": "P6/mmm (191)", "r²SCAN lattice constants, Å": [3.168, 3.168, 3.551], "r²SCAN bulk modulus, under a uniform stretch with no relaxation, GPa": 243, "supercell": "192 sites, about 13 Å or more from their images", "formation energy, eV per atom": {"r²SCAN": -1.07, "r²SCAN+rVV10": -1.09, "PBEsol": -1.08, "RPBE": -0.99}, "r²SCAN mean Bader charges, e": {"Zr": 1.62, "B": -0.81}}, "traps": "In r²SCAN, the B vacancy binds this guest by 1.88 eV. In r²SCAN, the Zr vacancy binds this guest by 1.17 eV. Such traps lower the effective diffusivity, but not the steady permeation by interstitials.", "values": {"migration barrier within the (0 0 1) plane, eV": {"static": {"r²SCAN": 0.5, "r²SCAN+rVV10": 0.5, "PBEsol": 0.49, "RPBE": 0.47}, "with zero-point energies": {"r²SCAN": 0.46, "r²SCAN+rVV10": 0.46, "PBEsol": 0.46, "RPBE": 0.43}}, "migration barrier in all three dimensions, eV": {"static": {"r²SCAN": 1.13, "r²SCAN+rVV10": 1.15, "PBEsol": 1.17, "RPBE": 1.07}, "with zero-point energies": {"r²SCAN": 1.08, "r²SCAN+rVV10": 1.1, "PBEsol": 1.12, "RPBE": 1.02}}, "agreement": "r²SCAN, r²SCAN+rVV10, PBEsol and RPBE put the lowest static barrier from 0.47 to 0.50 eV, a spread of 6% of r²SCAN's value.", "diffusivity in the fastest direction": {"direction, in r²SCAN at 400 °C": "within the (0 0 1) plane", "log₁₀ D, with D in m²/s": {"100 °C": {"r²SCAN": -13.2, "r²SCAN+rVV10": -13.2, "PBEsol": -13.2, "RPBE": -12.8}, "400 °C": {"r²SCAN": -10.2, "r²SCAN+rVV10": -10.3, "PBEsol": -10.2, "RPBE": -10.0}, "800 °C": {"r²SCAN": -8.8, "r²SCAN+rVV10": -8.8, "PBEsol": -8.8, "RPBE": -8.7}}, "activation energy at 400 °C, eV": {"r²SCAN": 0.5, "r²SCAN+rVV10": 0.5, "PBEsol": 0.5, "RPBE": 0.47}, "log₁₀ D₀ at 400 °C, with D₀ in m²/s": {"r²SCAN": -6.5, "r²SCAN+rVV10": -6.5, "PBEsol": -6.5, "RPBE": -6.5}}, "diffusivity in the slowest direction": {"direction, in r²SCAN at 400 °C": "along [0 0 1]", "log₁₀ D, with D in m²/s": {"100 °C": {"r²SCAN": -21.0, "r²SCAN+rVV10": -21.2, "PBEsol": -21.5, "RPBE": -20.2}, "400 °C": {"r²SCAN": -14.3, "r²SCAN+rVV10": -14.4, "PBEsol": -14.6, "RPBE": -13.8}, "800 °C": {"r²SCAN": -11.1, "r²SCAN+rVV10": -11.2, "PBEsol": -11.3, "RPBE": -10.9}}, "activation energy at 400 °C, eV": {"r²SCAN": 1.12, "r²SCAN+rVV10": 1.14, "PBEsol": 1.16, "RPBE": 1.07}, "log₁₀ D₀ at 400 °C, with D₀ in m²/s": {"r²SCAN": -5.9, "r²SCAN+rVV10": -5.9, "PBEsol": -5.9, "RPBE": -5.9}}, "r²SCAN's diffusivity of deuterium over that of H": {"100 °C": 0.67, "400 °C": 0.72, "800 °C": 0.72}, "log₁₀ of the permeability in the fastest direction, in atoms m⁻¹ s⁻¹": {"under H₂": {"100 °C": {"r²SCAN": -8.1, "r²SCAN+rVV10": -7.7, "PBEsol": -5.0, "RPBE": -9.0}, "400 °C": {"r²SCAN": 3.9, "r²SCAN+rVV10": 4.2, "PBEsol": 5.7, "RPBE": 3.5}, "800 °C": {"r²SCAN": 9.5, "r²SCAN+rVV10": 9.6, "PBEsol": 10.6, "RPBE": 9.2}}}}, "the lowest form, in r²SCAN": {"form": "The guest lies 1.32 Å from the nearest site, which is one of B.", "guest's nearest atoms' distances, Å": {"B": [1.36]}, "guest's Bader charge, e": -0.61, "guest's Bader volume, Å³": 3.6, "quanta of the guest's vibrations, meV": [162, 188, 188], "relaxation volume, Å³": 2.3, "strain energy of the fixed cell, eV": 0.0, "atoms around the guest (x y z from it, Å)": "B 0.00 0.00 1.36; Zr -1.62 -0.93 -0.46; Zr 1.62 -0.93 -0.46; Zr 0.00 1.87 -0.46; B 0.00 0.00 -2.28; B 1.61 0.93 1.35; B 0.00 -1.86 1.35; B -1.61 0.93 1.35; B 1.58 0.91 -2.23; B 0.00 -1.83 -2.23; B -1.58 0.91 -2.23; B -1.59 -2.75 1.32; B -3.18 0.00 1.32; B 1.59 2.75 1.32; B 3.18 0.00 1.32; B 1.59 -2.75 1.32; B -1.59 2.75 1.32"}, "the highest saddle for travel within the (0 0 1) plane, in r²SCAN": {"on a hop in which": "the guest moves 1.01 Å", "form": "The guest lies 1.19 Å from the nearest site, which is one of B.", "guest's nearest atoms' distances, Å": {"B": [1.3, 1.58]}, "guest's Bader charge, e": -0.7, "guest's Bader volume, Å³": 3.8, "quanta of the guest's vibrations across the path, meV": [218, 242], "relaxation volume, Å³": 2.7, "strain energy of the fixed cell, eV": 0.0, "atoms around the guest (x y z from it, Å)": "B -0.66 -0.38 1.06; B 1.03 0.60 1.03; Zr 1.02 -1.31 -0.84; Zr -0.62 1.54 -0.84; B -0.60 -2.19 0.98; B -2.20 0.57 0.98; Zr -2.19 -1.26 -0.81; B -0.60 -0.35 -2.60; B 0.98 2.40 0.97; B 2.57 -0.35 0.97; B 0.98 0.57 -2.59; Zr 2.57 1.48 -0.81; Zr 0.99 -1.26 2.75; Zr -0.60 1.48 2.75; B 0.99 -3.10 0.97; B -2.19 2.40 0.97; B -0.60 -2.18 -2.59; B -2.18 0.57 -2.59"}, "the highest saddle for travel in all three dimensions, in r²SCAN": {"on a hop in which": "the guest moves 1.24 Å", "form": "The guest lies 1.04 Å from the nearest site, which is one of B.", "guest's nearest atoms' distances, Å": {"B": [1.28, 1.28]}, "guest's Bader charge, e": -0.77, "guest's Bader volume, Å³": 4.0, "quanta of the guest's vibrations across the path, meV": [149, 285], "relaxation volume, Å³": 3.9, "strain energy of the fixed cell, eV": 0.01, "atoms around the guest (x y z from it, Å)": "B 0.76 1.02 0.12; B -1.26 -0.15 0.12; Zr 0.56 -0.96 -1.70; Zr 0.55 -0.96 1.88; B 2.19 -0.02 0.10; B -1.08 -1.91 0.10; Zr -1.03 1.79 -1.68; B -2.65 0.88 0.10; B 0.56 2.74 0.10; Zr -1.03 1.79 1.88; B 2.13 -1.86 0.10; B 0.54 -2.78 0.10; Zr -2.64 -0.97 -1.70; Zr 2.16 1.80 -1.70; Zr -2.64 -0.97 1.90; Zr 2.16 1.80 1.90"}, "path": {"about": "These hops can be repeated without end, with any steps between forms that differ by under 0.35 Å, which are taken to have no barrier and aren't listed. Energies here are r²SCAN's with the quicker settings, which can be 0.1 eV or more off, over form A, which is the lowest. A form with no energy wasn't fully relaxed in DFT, and its shape may be a learned potential's.", "forms": {"A": {"energy, eV": 0.0, "form": "The guest lies 1.32 Å from the nearest site, which is one of B.", "guest's nearest atoms' distances, Å": {"B": [1.36]}}, "B": {"energy, eV": null, "form": "The guest lies 1.27 Å from the nearest site, which is one of B.", "guest's nearest atoms' distances, Å": {"B": [1.37, 1.37]}}}, "hops": [{"from": "A", "to": "B", "in which": "the guest moves 1.01 Å", "top, eV": 0.49}, {"from": "B", "to": "A", "in which": "the guest moves 1.01 Å", "top, eV": 0.49}]}, "run_times": ["a perfect crystal, relaxed in r²SCAN in VASP, 4 runs (2 to 12 atoms): 45 to 417 s each on 32 vCPUs (AMD EPYC, Intel Xeon).", "a perfect crystal, relaxed in PBEsol in VASP, 3 runs (2 to 12 atoms): 96 to 209 s each on 32 vCPUs (AMD EPYC, Intel Xeon).", "a perfect crystal, relaxed in RPBE in VASP, 3 runs (2 to 12 atoms): 82 to 324 s each on 32 vCPUs (AMD EPYC).", "a perfect crystal, relaxed in r²SCAN+rVV10 in VASP, 3 runs (2 to 12 atoms): 112 to 400 s each on 32 vCPUs (AMD EPYC, Intel Xeon).", "a reference gas, relaxed in r²SCAN in VASP, with its vibrations (2 atoms): 197 s on 16 vCPUs (AMD EPYC).", "a reference gas, relaxed in PBEsol in VASP, with its vibrations (2 atoms): 195 s on 16 vCPUs (AMD EPYC).", "a reference gas, relaxed in RPBE in VASP, with its vibrations (2 atoms): 90 s on 16 vCPUs (AMD EPYC).", "a reference gas, relaxed in r²SCAN+rVV10 in VASP, with its vibrations (2 atoms): 550 s on 16 vCPUs (AMD EPYC).", "single points in r²SCAN and r²SCAN+rVV10 in VASP, with Bader charges by critic2, and r²SCAN's levels on the fine mesh, 4 runs (192 to 193 atoms): 3,066 to 8,452 s each on 32 vCPUs (AMD EPYC, Intel Xeon).", "a PBEsol single point in VASP, on the coarse mesh, 4 runs (192 to 193 atoms): 1,040 to 1,469 s each on 16 vCPUs (AMD EPYC, Intel Xeon).", "a RPBE single point in VASP, on the coarse mesh, 4 runs (192 to 193 atoms): 1,360 to 1,640 s each on 16 vCPUs (AMD EPYC, Intel Xeon).", "a search for forms and paths with the learned potential PET-OMat-S 1.0, which only proposes structures (193 atoms): 4,264 s on 8 vCPUs (AMD EPYC).", "a search for forms and paths with the learned potential PET-MAD-S 1.6, which only proposes structures (193 atoms): 3,473 s on 8 vCPUs (Intel Xeon).", "the choice of the next runs, with any further paths from the learned potential PET-OMat-S 1.0, 5 runs: 2 to 44 s each on 4 vCPUs (AMD EPYC, Intel Xeon).", "a r²SCAN single point in VASP, to screen a proposed structure, 13 runs (193 atoms): 734 to 1,724 s each on 16 vCPUs (AMD EPYC, Intel Xeon).", "a r²SCAN relaxation in VASP, with the guest's force constants, 2 runs (193 atoms): 2,411 to 4,806 s each on 32 vCPUs (AMD EPYC).", "a r²SCAN search for a saddle in VASP, with the guest's force constants and a descent to its ends, 2 runs (193 atoms): 4,954 to 10,789 s each on 32 vCPUs (AMD EPYC).", "PBEsol single points in VASP, with and without spin, 2 runs (193 atoms): 2,563 to 3,341 s each on 16 vCPUs (AMD EPYC)."]}